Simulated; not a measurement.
{"formula": "YSe3", "space_group": "Cmcm", "property": "optical response and colour of a metal", "method": {"name": "r²SCAN+rVV10", "program": "dft", "known_error": "In our tests on 21 metals, its reflectance near 633 nm missed the measured one by 4 percentage points in the median, but by 19 to 28 in copper, TiN and AuAl₂, and in an earlier test by 38 in VN."}, "notes": ["The spectrum is that of independent particles, without local fields or spin–orbit coupling. The free electrons' damping isn't calculated, but taken as 0.1 eV. The transitions between bands are smeared by 0.1 eV, and their lifetimes, which would smooth peaks and dips, are left out.", "Local fields would change ε most for light polarised perpendicular to its layers.", "The lowest plasmon is taken as the first energy at which ε₁ rises through zero with an ε₂ under 2, or under 5 if that zero is sharp. The strongest peak of energy loss can lie far higher."], "structure": {"cell": {"a": 3.893, "b": 24.321, "c": 3.898}, "sites": [["Y", "4c", 0, 0.1702, 0.25], ["Se", "4c", 0, 0.2945, 0.25], ["Se", "4c", 0, 0.5726, 0.25], ["Se", "4c", 0, 0.9276, 0.25]], "relaxed_in": "r²SCAN+rVV10", "starting_structure": "a calculated one from the Open Quantum Materials Database"}, "values": {"unscreened_plasma_energy_of_free_electrons_eV": 6.69, "least_unscreened_plasma_energy_over_polarisations_eV": 0.47, "polarisation_of_plasmon_and_onset": "along a", "lowest_plasmon_eV": 8.0, "interband_onset_eV": null, "reflectance_percent": {"450 nm": 37, "550 nm": 67, "633 nm": 69, "650 nm": 69}, "permittivity_at_633_nm": {"ε1": -7.3, "ε2": 2.1}, "interband_ε2": {"0.5 eV": 32, "0.75 eV": 26, "1 eV": 9.0, "1.25 eV": 4.5, "1.5 eV": 2.8, "2 eV": 1.4, "3 eV": 2.9, "5 eV": 8.7}, "plasmonic_quality_−ε1/ε2_at_633_nm": 3.5, "colour_CIELAB": {"L*": 85, "a*": -8, "b*": 23, "C*": 25}, "sunlight_absorbed_by_an_opaque_piece_percent": 37, "daylight_through_a_10_nm_film_percent": 56, "width_of_hyperbolic_range_eV": 2.41, "absorption_of_a_small_sphere_in_water_um2_per_um3": {"400 to 700 nm": 33, "700 to 1350 nm": 1.1}, "mean_interband_ε2_from_800_to_2500_nm": 14}, "ground_state": {"method": "r²SCAN+rVV10", "program": "dft", "energy_above_hull_meV_per_atom": 17, "magnetic_order": "none"}, "notes_on_the_results": {"notes": ["A reflectance is a flat surface's at normal incidence, and the colour is that of its mirror reflection in daylight. They and ε are means over polarisations. The film is free-standing, and the sunlight is AM1.5G. The sphere is far smaller than the wavelength, and a value for a range is a mean over photon energy.", "The crystal is so anisotropic that the film is calculated from the whole tensor of ε, and not from its mean. The film's value is the daylight that passes through flat grains which are much wider than the wavelength, averaged over all their orientations, for unpolarised light that falls face on. A single crystal 10 nm thick would pass 37 to 70%, depending on its orientation. A film whose grains are far smaller than its thickness would pass 53%, by Bruggeman's effective medium. We haven't tested either model of the grains against a measured film, and grains of a size between them can give a value outside both.", "The free electrons' plasma energy is 6.69 eV (8.2 along a, 0.5 along b and 8.2 along c). The plasmon is given for light polarised along a, where the crystal conducts best. That polarisation's ε₁ first rises through zero at 3.24 eV, but with an ε₂ of 2.8 that is too damped to count as a plasmon. With such a loss a zero counts only if its width is under a fifth of its energy, and this one's width is 0.70 eV. The lowest zero that is sharp, or has little loss, is the plasmon at 8.00 eV. By axis, the lowest plasmons are: 8.00 eV (a zero at 3.24 eV is too damped) along a, none under 8 eV (a zero at 0.13 eV is too damped) along b and none under 8 eV (a zero at 3.23 eV is too damped) along c.", "Up to 8 eV, the mean ε₂ of the transitions between bands has local peaks of 32 at 0.6 eV and 9.9 at 5.7 eV. For light polarised along a, the ε₂ of the transitions between bands is already over 1 at 0.3 eV, the lowest energy that is looked at, so no onset is given. A clear window, in which it stays under 1 just above the plasmon, is looked for only where the plasmon lies under 5 eV.", "At 633 nm, by axis, ε is −15 + 2.7i along a, 7.6 + 0.96i along b and −15 + 2.7i along c. Depending on the polarisation, it reflects 92% along a, 22% along b and 92% along c, a contrast of 70 points.", "Between 0.5 and 5 eV, a small sphere of it in water absorbs with its most prominent peak at 2.61 eV, where its cross-section for each volume is 100 μm² per μm³ and ε is −3.7 + 1.8i for the polarisation that absorbs most. The sphere's plasmon needs ε₁ near −3.5 and a small ε₂.", "From 0.3 eV, the lowest energy that is looked at, to 2.71 eV the crystal is hyperbolic: ε₁ is negative for one polarisation and positive for another, and in both larger in size than ε₂. The loss matters least at 1.80 eV, where ε is −19 + 3.3i along a, 7.5 + 1.0i along b and −19 + 3.4i along c. Its upper end is set by the negative ε₁, and just beyond it ε is −2.1 + 2.3i along c."]}, "run_times": {"this_property": ["r²SCAN+rVV10 single point with independent-particle optics (8 atoms, 432 k-points, 63 empty bands): 40 min on 4 vCPUs (AMD EPYC)."]}}